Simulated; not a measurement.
{"title": "Ru dissolved in Ti₅Si₃", "series": ["Guests in Ti₅Si₃, between the sites", "Guests in Ti₅Si₃, on the Si site", "Guests in Ti₅Si₃, on the Ti site", "Ru in silicides, between the sites", "Ru in silicides, on a metal's site", "Ru in silicides, on a non-metal's site"], "method": "Plane-wave PAW DFT in our DFT code, in a neutral periodic cell of the ideal crystal, of fixed size, at 0 K, with no zero-point energy or spin–orbit coupling. The learned potential PET-OMat-S 1.0 proposed starting structures, and gives none of the values. r²SCAN relaxed them with quicker settings: a 2×2×2 k-mesh, a smearing of 0.2 eV, coarser grids, larger cores for a host's late metals, and plane waves that fade out around 390 eV. r²SCAN's energies are single points at those structures, on a 5×5×5 mesh (interpolated from a coarser one) with that cutoff at 450 eV and a search for lower electronic and magnetic states, and are extrapolated from a smearing of 0.1 eV to none. PBEsol, RPBE and optB86b-vdW gave single points on the coarse mesh, with spin only where r²SCAN has moments and with those structures stretched to each one's own lattice, and take r²SCAN's correction for the mesh.", "definitions": "A solution energy is that of putting one guest atom in the crystal, and is positive where that costs energy. The guest comes from hexagonal close-packed Ru. A removed host atom goes to a reservoir at either of two limits. Each is where the host meets that pure element (hexagonal close-packed Ti; diamond-cubic Si) or, if that comes first, where the other element's vacancies cost nothing. Each method has its own limits, which are named as in r²SCAN. These are outer bounds, which ignore antisites, the host's other compounds and any that the guest would form. A relaxation volume is by how much the defect would swell the crystal at a fixed shape (which the bulk modulus also assumes), from the cell's pressure. The strain energy is roughly what that swelling would take off the solution energy, and hasn't been taken off. A route's highest saddle includes the making of any vacancy, and so is its activation energy in equilibrium, along its easiest direction. Routes and sites that aren't listed aren't compared, and may be lower.", "known_errors": "These solution energies haven't been checked against measurements. Interstitials' barriers in compounds haven't been checked against measurements. In compounds, activation energies were on average 51% off the measured ones, and 9 of 10 were too high. That misses our mark for the values. In tests, a final mesh 1.6 times as dense moved 9 solution energies by 0.03 eV on average (0.9% of their size, and 0.06 eV at most). Cells of twice the size moved 15 solution energies by 0.05 eV on average (1.4% of their size, and 0.19 eV at most). VASP in our DFT code's place moved 9 solution energies by 0.01 eV on average (0.3% of their size, and 0.03 eV at most).", "host": {"name": "Ti₅Si₃", "structure": "Mn₅Si₃ type", "space_group": "P6_3/mcm (193)", "r²SCAN lattice constants, Å": [7.444, 7.444, 5.113], "r²SCAN bulk modulus, GPa": 148, "supercell": "144 sites, at least 12.89 Å from their images", "formation energy, eV per atom": {"r²SCAN": -0.81, "PBEsol": -0.84, "RPBE": -0.75, "optB86b-vdW": -0.78}, "r²SCAN chemical potentials, in eV from the pure elements'": {"Ti-rich": {"Ti": 0.0, "Si": -2.17}, "Si-rich": {"Ti": -1.3, "Si": 0.0}}}, "sites": {"on the Ti site": {"solution energy, eV": {"against pure Ti": {"r²SCAN": -0.07, "PBEsol": -0.03, "RPBE": -0.02, "optB86b-vdW": 0.04}, "Ti-rich": {"r²SCAN": -0.07, "PBEsol": -0.03, "RPBE": -0.02, "optB86b-vdW": 0.04}, "Si-rich": {"r²SCAN": -1.37, "PBEsol": -1.37, "RPBE": -1.22, "optB86b-vdW": -1.2}}, "agreement": "r²SCAN, PBEsol, RPBE and optB86b-vdW put its value against pure Ti from -0.07 to 0.04 eV, a spread of 157% of r²SCAN's value, and differ on its sign.", "in r²SCAN": {"guest's nearest atoms' distances, Å": {"Ti": [2.54, 2.54, 3.14, 3.14, 3.14, 3.14, 3.14, 3.14], "Si": [2.57, 2.57, 2.57, 2.57, 2.57, 2.57]}, "guest's moment, μB": 0.0, "relaxation volume, Å³": -5.6, "those distances in the perfect crystal, Å": {"Ti": [2.56, 2.56, 3.12, 3.12, 3.12, 3.12, 3.12, 3.12], "Si": [2.63, 2.63, 2.63, 2.63, 2.63, 2.63]}, "guest's distance from the site, Å": 0.0, "largest move of a host atom, Å": 0.09, "strain energy of the fixed cell, eV": 0.01, "atoms around the guest (x y z from it, Å)": "Ti 0.00 0.00 2.54; Ti 0.00 0.00 -2.54; Si -2.24 -0.39 1.19; Si -0.78 2.14 -1.19; Si 2.24 -0.39 -1.19; Si 0.78 2.14 1.19; Si -1.46 -1.75 -1.19; Si 1.46 -1.75 1.19; Ti 1.88 2.15 -1.30; Ti -1.88 2.15 1.30; Ti -2.80 0.55 -1.30; Ti 2.80 0.55 1.30; Ti 0.93 -2.70 -1.30; Ti -0.92 -2.70 1.30", "each Wyckoff site's energy over the lowest, with the quicker settings, eV": [["4d", 0.0], ["6g", 0.8]]}}, "on the Si site": {"solution energy, eV": {"against pure Si": {"r²SCAN": 1.8, "PBEsol": 1.97, "RPBE": 1.68, "optB86b-vdW": 1.75}, "Ti-rich": {"r²SCAN": -0.37, "PBEsol": -0.26, "RPBE": -0.32, "optB86b-vdW": -0.31}, "Si-rich": {"r²SCAN": 1.8, "PBEsol": 1.97, "RPBE": 1.68, "optB86b-vdW": 1.75}}, "agreement": "r²SCAN, PBEsol, RPBE and optB86b-vdW put its value against pure Si from 1.68 to 1.97 eV, a spread of 16% of r²SCAN's value.", "in r²SCAN": {"guest's nearest atoms' distances, Å": {"Ti": [2.58, 2.58, 2.58, 2.58, 2.63, 2.67, 2.67, 2.84, 2.85], "Si": [2.81, 2.82]}, "guest's moment, μB": 0.0, "relaxation volume, Å³": 1.9, "those distances in the perfect crystal, Å": {"Ti": [2.56, 2.56, 2.63, 2.63, 2.63, 2.63, 2.66, 2.77, 2.77], "Si": [3.02, 3.02]}, "guest's distance from the site, Å": 0.17, "largest move of a host atom, Å": 0.14, "strain energy of the fixed cell, eV": 0.0, "atoms around the guest (x y z from it, Å)": "Ti -2.18 -0.53 1.27; Ti 1.55 1.63 1.27; Ti 1.55 1.63 -1.28; Ti -2.18 -0.53 -1.28; Ti -1.32 2.28 0.00; Ti -0.28 -2.66 0.00; Ti 2.44 -1.09 0.00; Si -0.71 1.24 2.42; Si -0.71 1.24 -2.43; Ti 0.61 -1.05 2.57; Ti 0.61 -1.06 -2.57"}}, "added, as an interstitial": {"solution energy, eV": {"r²SCAN": 1.08, "PBEsol": 1.11, "RPBE": 1.11, "optB86b-vdW": 1.02}, "agreement": "r²SCAN, PBEsol, RPBE and optB86b-vdW put it from 1.02 to 1.11 eV, a spread of 8% of r²SCAN's value.", "in r²SCAN": {"form": "The guest lies off the sites, 1.86 Å from the nearest.", "guest's nearest atoms' distances, Å": {"Ti": [2.23, 2.23, 2.23]}, "guest's moment, μB": 0.0, "relaxation volume, Å³": 15.6, "atoms around the guest (x y z from it, Å)": "Ti -2.23 0.00 0.00; Ti 1.11 -1.93 0.00; Ti 1.12 1.93 0.00; Si -1.46 2.53 0.00; Si -1.46 -2.53 0.00; Si 2.92 0.00 0.00; Ti -0.92 1.59 -2.51; Ti -0.92 1.59 2.51; Ti -0.92 -1.60 -2.51; Ti 1.84 0.00 -2.51; Ti -0.92 -1.60 2.51; Ti 1.84 0.00 2.51", "strain energy of the fixed cell, eV": 0.05}}}, "compared": {"Ti-rich": {"lowest of these sites": {"r²SCAN": "Si site", "PBEsol": "Si site", "RPBE": "Si site", "optB86b-vdW": "Si site"}, "each route's highest saddle over the guest on its lowest site, eV": {"as an interstitial": {"r²SCAN": 1.91, "PBEsol": 1.79, "RPBE": 1.81, "optB86b-vdW": 1.71}, "by Ti vacancies": {"r²SCAN": 6.1, "PBEsol": 6.11, "RPBE": 5.65, "optB86b-vdW": 5.99}}, "lowest of these routes": {"r²SCAN": "as an interstitial", "PBEsol": "as an interstitial", "RPBE": "as an interstitial", "optB86b-vdW": "as an interstitial"}}, "Si-rich": {"lowest of these sites": {"r²SCAN": "Ti site", "PBEsol": "Ti site", "RPBE": "Ti site", "optB86b-vdW": "Ti site"}, "each route's highest saddle over the guest on its lowest site, eV": {"as an interstitial": {"r²SCAN": 2.91, "PBEsol": 2.9, "RPBE": 2.7, "optB86b-vdW": 2.6}, "by Ti vacancies": {"r²SCAN": 4.5, "PBEsol": 4.53, "RPBE": 4.14, "optB86b-vdW": 4.39}}, "lowest of these routes": {"r²SCAN": "as an interstitial", "PBEsol": "as an interstitial", "RPBE": "as an interstitial", "optB86b-vdW": "as an interstitial"}}}, "run_times": ["r²SCAN relaxation of the perfect supercell, in our DFT code (144 atoms): 132 s on 16 vCPUs (AMD EPYC).", "r²SCAN single points at the full cutoff, on the fine mesh with a search for lower electronic states, and on the coarse mesh, in our DFT code, 7 runs (144 to 145 atoms): 1,451 to 7,342 s each on 32 vCPUs (AMD EPYC, Intel Xeon).", "single points in PBEsol, RPBE, optB86b-vdW, in our DFT code, 4 runs (144 to 145 atoms): 231 to 3,192 s each on 8 vCPUs (AMD EPYC, AMD EPYC 9755).", "relaxations of a reference crystal or molecule in each functional, in our DFT code, 8 runs (2 to 16 atoms): 6 to 35 s each on 8 vCPUs (AMD EPYC).", "a search for single sites' forms with the learned potential PET-OMat-S 1.0, which only proposes structures, 2 runs (144 atoms): 39 to 281 s each on 4 vCPUs (AMD EPYC).", "r²SCAN relaxations of one site, in our DFT code, 2 runs (144 atoms): 264 to 583 s each on 8 vCPUs (AMD EPYC).", "a search for forms and paths with the learned potential PET-OMat-S 1.0, which only proposes structures (145 atoms): 744 s on 8 vCPUs (AMD EPYC).", "a stretch of the search for the lowest path, which is many r²SCAN relaxations and elastic bands, in our DFT code, 4 runs (145 atoms): 1,256 to 3,982 s each on 16 vCPUs (AMD EPYC)."]}